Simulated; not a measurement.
{"title": "Next cycle's ligand exchange, on α-cristobalite SiO₂(101) with 4.9 single silanols per nm²: first HfCl₄ binds at O–H and loses Cl as HCl; then H₂O replaces the grafted group's Cl with OH, releasing HCl (three times); and in this step LaCp₃ binds at the grafted group's O–H and loses Cp as CpH", "sort": "next cycle's ligand exchange", "process": "Steps of this sort occur in a precursor's half-cycle of atomic layer deposition. These molecules and this surface are one of many combinations that were calculated for comparison, and need not be a working process.", "equation": "Hf–O–H* + LaCp₃ → Hf–O–La(C₅H₅)₂* + CpH", "notation": "A star marks what is bound to the surface. The atoms before a grafted atom count the surface's hydrogens that its ligands have taken, and it may be bonded to more. Cp is cyclopentadienyl.", "surface": "α-cristobalite SiO₂(101) with 4.9 single silanols per nm², carrying the product of O–H* + HfCl₄ → O–HfCl₃* + HCl, and then of O–HfCl₃* + H₂O → O–HfCl₂(OH)* + HCl, and then of O–HfCl₂(OH)* + H₂O → O–HfCl(OH)₂* + HCl, and then of O–HfCl(OH)₂* + H₂O → O–Hf(OH)₃* + HCl. Its Hf atom is bonded to one O and one OH of the face's own", "molecules": ["HfCl₄, hafnium tetrachloride", "H₂O, water", "LaCp₃, tris(cyclopentadienyl)lanthanum", "CpH, cyclopentadiene"], "series": [{"series": "on α-cristobalite SiO₂(101) with 4.9 single silanols per nm², at a grafted M–OH: LaCp₃ binds at O–H and loses Cp as CpH", "what_changes": "the hydroxide or amide that is grafted beneath", "here": "Hf(OH)₃"}], "method": {"slab": "The slab was cut from the bulk crystal, with two sheets of tetrahedra. Its lowest layers are held at the bulk's places, and their cut bonds are capped with H. Its top was annealed with the learned potential PET-MAD-S 1.6, and r²SCAN+rVV10 then chose among several forms. The cell has r²SCAN+rVV10's own lattice constants. For this record DFT relaxed all but the 40 held atoms of the slab's 118 (HfSi₃₂H₁₈O₆₇), in a periodic cell of 12.86 by 12.86 Å at 99° (1.63 nm²) that is 27.5 Å high.", "dft": "Plane-wave PAW DFT in our DFT code, with a cutoff of 540 eV (around which the plane waves fade out), the Γ point alone, Gaussian smearing of 0.01 eV and a dipole correction. Each gas is one molecule in a box, at the same cutoff. Structures were converged on r²SCAN+rVV10's own forces, to 0.03 eV/Å unless a doubt says otherwise, by our optimiser, in which a learned potential only chooses the next point. Each energy is then a single point with a search for lower electronic states, magnetic ones included. The values in HSE06-D3(BJ), rev-vdW-DF2, RPBE and ωB97M-V are such single points on r²SCAN+rVV10's structures, and not those methods' own minima or saddles. RPBE has no dispersion term, so can put a state that dispersion binds, as it does a large adsorbed molecule, far too high.", "search": "Paths were searched with the potential PET-MAD (PET-MAD-S 1.6, learned from r²SCAN without spin), with D3(BJ) added. From 8 choices of reacting atoms it relaxed 224 poses with the bonds half made, tried to climb from 32 of them to saddles, and drove the bonds from 20 other starts, and found 49 paths, repeats included. The choices were of these sorts: at an OH bonded to one Hf, with that group's own hydrogen; at an OH bonded to one Hf, with the proton of a neighbour, an OH bonded to one Hf. A second learned potential made 186 further searches for saddles and relaxed 200 poses of the adsorbed gas. The path that is given began as the second potential's proposal. 10 of the lowest paths were then tried in DFT. The record gives one that runs downhill from the gas if there is one, and otherwise the lowest, preferring those without side reactions. Each saddle has a negative curvature in DFT, and was followed down on both sides. A lower path, or another reaction altogether, may exist. Any barrier between the gas and the path's start wasn't searched for in DFT.", "zero_point_terms": "They are harmonic, from the vibrations of 14 atoms at and around the reacting bonds, with all the others held. Each is for r²SCAN+rVV10's own states, and needn't suit a method whose value is between others. None is given for a value whose free molecule isn't wholly among those atoms.", "warnings": "The optimiser's points go through the program's interface for dynamics, which can warn of a trajectory's energy whenever the search jumps to an unrelated structure. A real change of electronic state at a given structure shows against its single point, and is then listed as a doubt."}, "known_errors": ["This sort of step missed our check against measurements. Against 4 measured apparent activation energies, of silanes with silica's OH and of water with Al–CH₃, with zero-point terms added, r²SCAN+rVV10 was off by 0.27 eV on average (31% of their mean size), and too low in 2. On the same structures the error was 0.26 eV (30%) in HSE06-D3(BJ), 0.28 eV (33%) in rev-vdW-DF2, 0.48 eV (56%) in RPBE. Of 5 differences over 0.3 eV between those cases, r²SCAN+rVV10 had the right sign in 3, and was off by 0.45 eV (55%) on average. One reference was measured in supercritical CO₂, and one is our slope through two measured rates. No barrier of a metal precursor, or on a nitride, was checked. As a rough test of energies, one molecule's ligand exchanges in r²SCAN+rVV10 released this share of a whole cycle's measured heat, which includes the film's condensation: 72% for Al₂O₃.", "In 97 random steps of this kind, searched with one potential, a second search with twice the tries found a path more than 0.1 eV lower, or one with no barrier, in 16, where barriers averaged 0.9 eV. Three slower ones hadn't ended, and neither search can find a mechanism that wasn't among its routes.", "On our structures, mostly of non-metals, VASP's single points repeated 133 of r²SCAN+rVV10's barriers to 0.008 eV on average (1% of their mean size), and 159 reaction energies to 0.012 eV (1%). A finer k-mesh moved such values by under 0.01 eV on average (under 1%), and by 0.17 eV at most.", "Energies are electronic ones, extrapolated to no smearing, with no zero-point, thermal or entropy terms and no spin–orbit coupling. They hold for this slab and coverage, and the slab's size wasn't varied for this case."], "doubts": ["Some of these results are doubtful; see the notes after them."], "reacting_bonds": {"site_and_mechanism": "at an OH bonded to one Hf, with that group's own hydrogen", "bonds_to_form": ["H118–C130", "La119–O117"], "bonds_to_break": ["O117–H118"], "bonds_free_to_break_or_stay": ["La119–C130", "La119–C131", "La119–C132", "La119–C133", "La119–C134"]}, "outcome": "One saddle was found on the path. The path's largest rise is from the path's start to the products apart.", "values": [{"quantity": "barrier", "definition": "The energy of the saddle less that of the path's start.", "eV": {"r²SCAN+rVV10": 0.71, "HSE06-D3(BJ)": 0.8, "rev-vdW-DF2": 0.59, "RPBE": 0.56, "ωB97M-V": 0.99}, "agreement": "The slab's 4 methods with dispersion span 0.40 eV, or 56% of r²SCAN+rVV10's value.", "zero_point_term_to_add_eV": {"r²SCAN+rVV10": -0.12}}, {"quantity": "saddle's energy from the gas", "definition": "The energy of the saddle less that of the reactants apart. It's negative where the saddle lies below the gas's level.", "eV": {"r²SCAN+rVV10": -0.81, "HSE06-D3(BJ)": -0.73, "rev-vdW-DF2": -0.69, "RPBE": 0.74, "ωB97M-V": -0.62}, "agreement": "The slab's 4 methods with dispersion agree on the sign, and span 0.19 eV, or 23% of r²SCAN+rVV10's value. RPBE, without dispersion, has the opposite sign to r²SCAN+rVV10."}, {"quantity": "reverse barrier", "definition": "The energy of the saddle less that of the path's end.", "eV": {"r²SCAN+rVV10": 0.55, "HSE06-D3(BJ)": 0.6, "rev-vdW-DF2": 0.54, "RPBE": 0.68, "ωB97M-V": 0.76}, "agreement": "The slab's 4 methods with dispersion span 0.22 eV, or 40% of r²SCAN+rVV10's value.", "zero_point_term_to_add_eV": {"r²SCAN+rVV10": -0.13}}, {"quantity": "largest rise", "definition": "Each method's own largest rise from one state to a later one, between the reactants and the products, among the states that it calculated. In r²SCAN+rVV10 it's from the path's start to the products apart.", "eV": {"r²SCAN+rVV10": 1.25, "HSE06-D3(BJ)": 1.16, "rev-vdW-DF2": 1.01, "RPBE": 0.74, "ωB97M-V": 1.36}, "agreement": "The slab's 4 methods with dispersion span 0.35 eV, or 28% of r²SCAN+rVV10's value.", "zero_point_term_to_add_eV": {"r²SCAN+rVV10": -0.04}}, {"quantity": "adsorption energy", "definition": "The energy of the path's start less that of the reactants apart. It's negative where the gas binds, before it reacts. Only places near the reacting sites were searched.", "eV": {"r²SCAN+rVV10": -1.52, "HSE06-D3(BJ)": -1.53, "rev-vdW-DF2": -1.29, "RPBE": 0.18, "ωB97M-V": -1.61}, "agreement": "The slab's 4 methods with dispersion agree on the sign, and span 0.32 eV, or 21% of r²SCAN+rVV10's value. RPBE, without dispersion, has the opposite sign to r²SCAN+rVV10."}, {"quantity": "reaction energy", "definition": "The energy of the products apart less that of the reactants apart. It's negative where the step releases energy. The surface after was relaxed from this path's end, and may not be in its lowest form.", "eV": {"r²SCAN+rVV10": -0.28, "HSE06-D3(BJ)": -0.37, "rev-vdW-DF2": -0.28, "RPBE": 0.05, "ωB97M-V": -0.25}, "agreement": "The slab's 4 methods with dispersion agree on the sign, and span 0.12 eV, or 43% of r²SCAN+rVV10's value. RPBE, without dispersion, has the opposite sign to r²SCAN+rVV10."}, {"quantity": "reaction energy to the lowest product found", "definition": "The same equation's energy, to the lowest product of a separate search over sites and conformers, which a learned potential proposed and DFT relaxed. No path to that product was calculated. This case's series take this value. Its route or site, before it relaxed: at an OH on Hf, with the proton of a neighbour, an OH bonded to one Hf and one Si, with the protons on and beside the graft free to move. In it O104 is bonded to Si81 and Hf110; O105 is bonded to H115 and Si82; O111 is bonded to H113, Hf110 and La119; H113 is bonded to O111; O114 is bonded to H116 and Hf110; H115 is bonded to O105; H116 is bonded to O114; O117 is bonded to H118 and Hf110; H118 is bonded to O117.", "eV": {"HSE06-D3(BJ)": -1.78, "rev-vdW-DF2": -1.61, "RPBE": -0.65, "ωB97M-V": -1.86}}, {"quantity": "reaction energy before anything leaves", "definition": "The energy of the path's end less that of the reactants apart.", "eV": {"r²SCAN+rVV10": -1.36, "HSE06-D3(BJ)": -1.33, "rev-vdW-DF2": -1.24, "RPBE": 0.06, "ωB97M-V": -1.38}, "agreement": "The slab's 4 methods with dispersion agree on the sign, and span 0.14 eV, or 10% of r²SCAN+rVV10's value. RPBE, without dispersion, has the opposite sign to r²SCAN+rVV10."}, {"quantity": "desorption energy of what leaves", "definition": "The energy of the products apart less that of the path's end. It includes the surface's relaxation afterwards, and no barrier to it was searched for.", "eV": {"r²SCAN+rVV10": 1.08, "HSE06-D3(BJ)": 0.96, "rev-vdW-DF2": 0.96, "RPBE": -0.01, "ωB97M-V": 1.13}, "agreement": "The slab's 4 methods with dispersion agree on the sign, and span 0.17 eV, or 16% of r²SCAN+rVV10's value.", "zero_point_term_to_add_eV": {"r²SCAN+rVV10": -0.05}}], "rate_constants": {"about": "log₁₀ of rates in s⁻¹ over one saddle at one site, by harmonic transition-state theory. Each takes its method's energies, and r²SCAN+rVV10's quantum vibrations of the atoms that the zero-point terms cover, with those under 50 cm⁻¹ raised to that. The spread is that of the methods with dispersion. It isn't the whole error, since tunnelling, other paths, anharmonic motion and the other atoms' entropy are left out. None is given where a barrier is too low for the theory, or from a molecule that the method binds by under 3kT. They haven't been checked against measurements, and aren't rates of growth or etching.", "tables": [{"of": "From the path's start over the saddle. The molecule can desorb instead, so this doesn't rank gases by how readily they react. The products lie above this saddle, so the whole step can be far slower.", "rates": [{"celsius": 100, "log10_per_second": {"r²SCAN+rVV10": 4.6, "HSE06-D3(BJ)": 3.3, "rev-vdW-DF2": 6.1, "RPBE": null, "ωB97M-V": 0.8}, "spread_in_decades": 5.3}, {"celsius": 200, "log10_per_second": {"r²SCAN+rVV10": 6.2, "HSE06-D3(BJ)": 5.2, "rev-vdW-DF2": 7.5, "RPBE": null, "ωB97M-V": 3.3}, "spread_in_decades": 4.2}, {"celsius": 300, "log10_per_second": {"r²SCAN+rVV10": 7.3, "HSE06-D3(BJ)": 6.5, "rev-vdW-DF2": 8.4, "RPBE": null, "ωB97M-V": 4.9}, "spread_in_decades": 3.5}, {"celsius": 400, "log10_per_second": {"r²SCAN+rVV10": 8.1, "HSE06-D3(BJ)": 7.4, "rev-vdW-DF2": 9.0, "RPBE": null, "ωB97M-V": 6.0}, "spread_in_decades": 3.0}]}, {"of": "Backwards from the path's end over the saddle. The molecule can desorb instead, so this doesn't rank gases by how readily they react.", "rates": [{"celsius": 100, "log10_per_second": {"r²SCAN+rVV10": 6.6, "HSE06-D3(BJ)": 5.9, "rev-vdW-DF2": 6.7, "RPBE": null, "ωB97M-V": 3.8}, "spread_in_decades": 2.9}, {"celsius": 200, "log10_per_second": {"r²SCAN+rVV10": 7.8, "HSE06-D3(BJ)": 7.2, "rev-vdW-DF2": 7.9, "RPBE": null, "ωB97M-V": 5.6}, "spread_in_decades": 2.3}, {"celsius": 300, "log10_per_second": {"r²SCAN+rVV10": 8.6, "HSE06-D3(BJ)": 8.1, "rev-vdW-DF2": 8.7, "RPBE": null, "ωB97M-V": 6.8}, "spread_in_decades": 1.9}, {"celsius": 400, "log10_per_second": {"r²SCAN+rVV10": 9.2, "HSE06-D3(BJ)": 8.8, "rev-vdW-DF2": 9.2, "RPBE": null, "ωB97M-V": 7.6}, "spread_in_decades": 1.6}]}]}, "notes": ["In the search for the lowest product the protons around the graft could move. So its bridging O usually keeps an H, with a neighbouring group having lost one instead, and the graft can gain a further bond to the surface. The equation shows neither."], "states": {"about": "All of these are r²SCAN+rVV10's, unless a key names another method. An atom's number is its place in the cell, and a bonded neighbour is any atom within about 1.3 times the sum of the covalent radii, which at a saddle can be a mere contact. Energies count from the surface before the step, with any arriving gas far away. An imaginary wavenumber is from DFT's curvature along a direction that the optimiser's model gave, so its size is a lower limit. Stiff vibrations are the harmonic ones above 1300 cm⁻¹, of the atoms around the reacting bonds alone. A slab's gap and edges are those of the whole thin slab at its k-points, surface states and underside included, so they aren't the material's own. Where a molecule has no bound empty level, its LUMO is a state of its box. The dipole is the whole cell's, and is positive where its positive end is on top.", "in_order": [{"state": "the surface before the step", "is": "a minimum", "lengths_Å": {"O117–H118": 0.95}, "stiff_vibrations_per_cm": [3956], "bonded_neighbours_Å": {"O117": "H118 0.95, Hf110 1.91", "H118": "O117 0.95"}, "bader_charges_e": {"O117": -1.26, "H118": 0.62}, "gap_eV": {"r²SCAN+rVV10": 6.48, "HSE06-D3(BJ)": 7.47}, "band_edges_from_the_vacuum_eV": {"r²SCAN+rVV10": {"highest_filled": -7.73, "lowest_empty": -1.25}, "HSE06-D3(BJ)": {"highest_filled": -8.62, "lowest_empty": -1.15}}, "dipole_e_Å": 0.34}, {"state": "the arriving gas", "is": "a molecule of LaC₁₅H₁₅", "lengths_Å": {"La119–C130": 2.82, "La119–C131": 2.83, "La119–C132": 2.85, "La119–C133": 2.83, "La119–C134": 2.82}, "bonded_neighbours_Å": {"La119": "15 C at 2.82 to 2.85", "C130": "H135 1.08, C134 1.41, C131 1.42, La119 2.82", "C131": "H136 1.08, C132 1.41, C130 1.42, La119 2.83", "C132": "H137 1.08, C131 1.41, C133 1.41, La119 2.85", "C133": "H138 1.08, C132 1.41, C134 1.42, La119 2.83", "C134": "H139 1.08, C130 1.41, C133 1.42, La119 2.82"}, "bader_charges_e": {"La119": 1.85, "C130": -0.14, "C131": -0.16, "C132": -0.12, "C133": -0.16, "C134": -0.14}, "homo_lumo_gap_eV": {"r²SCAN+rVV10": 3.19, "HSE06-D3(BJ)": 3.77}}, {"state": "the path's start", "is": "a minimum", "energy_eV": -1.52, "lengths_Å": {"H118–C130": 3.16, "La119–O117": 2.57, "O117–H118": 0.96, "La119–C130": 2.88, "La119–C131": 2.83, "La119–C132": 2.82, "La119–C133": 2.84, "La119–C134": 2.89}, "bonded_neighbours_Å": {"O117": "H118 0.96, Hf110 2.00, La119 2.57", "H118": "O117 0.96", "La119": "O117 2.57, 15 C at 2.82 to 2.89", "C130": "H135 1.08, C134 1.41, C131 1.42, La119 2.88", "C131": "H136 1.08, C132 1.41, C130 1.42, La119 2.83", "C132": "H137 1.08, C133 1.41, C131 1.41, La119 2.82", "C133": "H138 1.08, C132 1.41, C134 1.41, La119 2.84", "C134": "H139 1.08, C130 1.41, C133 1.41, La119 2.89"}, "bader_charges_e": {"O117": -1.28, "H118": 0.6, "La119": 1.89, "C130": -0.16, "C131": -0.19, "C132": -0.14, "C133": -0.15, "C134": -0.12, "sum over the atoms from the gas": 0.01}, "gap_eV": {"r²SCAN+rVV10": 3.53, "HSE06-D3(BJ)": 4.06}, "dipole_e_Å": 0.14}, {"state": "the saddle", "is": "a saddle", "energy_eV": -0.81, "lengths_Å": {"H118–C130": 1.34, "La119–O117": 2.4, "O117–H118": 1.33, "La119–C130": 2.98, "La119–C131": 3.03, "La119–C132": 2.97, "La119–C133": 2.93, "La119–C134": 2.96}, "angles_deg": {"O117–H118–C130": 170, "La119–C130–H118": 54, "H118–O117–La119": 76, "C130–La119–O117": 58, "C131–La119–O117": 71, "C132–La119–O117": 98, "C133–La119–O117": 104, "C134–La119–O117": 81}, "imaginary_wavenumber_per_cm": 1073, "bonded_neighbours_Å": {"O117": "Hf110 1.92, La119 2.40", "H118": "C130 1.34, La119 2.44", "La119": "O117 2.40, H118 2.44, 15 C at 2.82 to 3.03", "C130": "H135 1.09, H118 1.34, C134 1.45, C131 1.45, La119 2.98", "C131": "H136 1.08, C132 1.38, C130 1.45, La119 3.03", "C132": "H137 1.08, C131 1.38, C133 1.44, La119 2.97", "C133": "H138 1.08, C134 1.38, C132 1.44, La119 2.93", "C134": "H139 1.08, C133 1.38, C130 1.45, La119 2.96"}, "bader_charges_e": {"O117": -1.25, "H118": 0.38, "La119": 1.93, "C130": -0.23, "C131": -0.08, "C132": -0.11, "C133": -0.12, "C134": -0.1}, "gap_eV": {"r²SCAN+rVV10": 3.29, "HSE06-D3(BJ)": 4.02}, "dipole_e_Å": 0.26}, {"state": "the path's end", "is": "a minimum", "energy_eV": -1.36, "lengths_Å": {"H118–C130": 1.1, "La119–O117": 2.23, "O117–H118": 2.63, "La119–C130": 3.22, "La119–C131": 3.13, "La119–C132": 3.08, "La119–C133": 3.08, "La119–C134": 3.14}, "bonded_neighbours_Å": {"O117": "Hf110 1.88, La119 2.23", "H118": "C130 1.10", "La119": "O117 2.23, 14 C at 2.82 to 3.14", "C130": "H118 1.10, H135 1.10, C131 1.49, C134 1.50", "C131": "H136 1.08, C132 1.35, C130 1.49, La119 3.13", "C132": "H137 1.08, C131 1.35, C133 1.46, La119 3.08", "C133": "H138 1.08, C134 1.35, C132 1.46, La119 3.08", "C134": "H139 1.08, C133 1.35, C130 1.50, La119 3.14"}, "bader_charges_e": {"O117": -1.28, "H118": 0.06, "La119": 1.94, "C130": -0.03, "C131": -0.07, "C132": -0.08, "C133": -0.09, "C134": -0.08}, "gap_eV": {"r²SCAN+rVV10": 2.78, "HSE06-D3(BJ)": 3.58}, "dipole_e_Å": 0.3}, {"state": "the surface after the step", "is": "a minimum", "lengths_Å": {"La119–O117": 2.2}, "bonded_neighbours_Å": {"O117": "Hf110 1.89, La119 2.20", "La119": "O117 2.20, 10 C at 2.78 to 2.83"}, "bader_charges_e": {"O117": -1.27, "La119": 1.96}, "gap_eV": {"r²SCAN+rVV10": 3.87, "HSE06-D3(BJ)": 4.5}, "band_edges_from_the_vacuum_eV": {"r²SCAN+rVV10": {"highest_filled": -5.79, "lowest_empty": -1.93}, "HSE06-D3(BJ)": {"highest_filled": -6.23}}, "dipole_e_Å": 0.21}, {"state": "the leaving gas", "is": "a molecule of C₅H₆", "lengths_Å": {"H118–C130": 1.1}, "bonded_neighbours_Å": {"H118": "C130 1.10", "C130": "H118 1.10, H135 1.10, C134 1.50, C131 1.50", "C131": "H136 1.08, C132 1.35, C130 1.50", "C132": "H137 1.08, C131 1.35, C133 1.46", "C133": "H138 1.08, C134 1.35, C132 1.46", "C134": "H139 1.08, C133 1.35, C130 1.50"}, "bader_charges_e": {"H118": 0.03, "C130": 0.02, "C131": -0.05, "C132": -0.04, "C133": -0.04, "C134": -0.05}, "homo_lumo_gap_eV": {"r²SCAN+rVV10": 4.15, "HSE06-D3(BJ)": 5.0}}]}, "structures": {"about": "Positions in Å of the reacting groups and the atoms that hold them, with the vacuum along +z. The slab is periodic in its plane, so two bonded atoms may be printed a cell apart. The minima and saddles are r²SCAN+rVV10's.", "the path's start": "Hf110 2.81 11.39 15.28; O117 1.72 11.21 16.94; H118 1.79 11.92 17.59; La119 -0.53 10.13 17.59; C120 0.67 7.62 16.87; C121 0.62 8.34 15.66; C122 -0.74 8.47 15.28; C123 -1.52 7.83 16.26; C124 -0.65 7.30 17.25; H125 1.56 7.33 17.41; H126 1.47 8.65 15.07; H127 -1.11 8.95 14.39; H128 -2.60 7.76 16.25; H129 -0.95 6.75 18.13; C130 -1.08 12.77 16.59; C131 -1.49 11.86 15.58; C132 -2.64 11.18 16.04; C133 -2.92 11.65 17.34; C134 -1.97 12.64 17.67; H135 -0.26 13.47 16.51; H136 -0.99 11.71 14.63; H137 -3.19 10.42 15.51; H138 -3.75 11.33 17.97; H139 -1.93 13.20 18.60; C140 -1.11 10.71 20.30; C141 -0.99 9.31 20.25; C142 0.37 8.99 20.05; C143 1.09 10.20 19.96; C144 0.17 11.27 20.10; H145 -2.03 11.27 20.45; H146 -1.79 8.60 20.39; H147 0.79 8.00 19.99; H148 2.16 10.30 19.81; H149 0.41 12.33 20.10", "the saddle": "Hf110 2.70 11.38 15.35; O117 1.48 11.13 16.80; H118 0.41 11.92 16.85; La119 -0.27 9.74 17.69; C120 0.68 7.24 16.72; C121 0.68 8.08 15.58; C122 -0.66 8.36 15.24; C123 -1.49 7.69 16.16; C124 -0.66 7.00 17.08; H125 1.56 6.83 17.20; H126 1.56 8.41 15.04; H127 -0.99 8.97 14.41; H128 -2.57 7.70 16.15; H129 -1.00 6.38 17.90; C130 -0.78 12.53 16.79; C131 -1.50 11.76 15.79; C132 -2.56 11.12 16.40; C133 -2.59 11.52 17.78; C134 -1.55 12.39 18.02; H135 -0.30 13.48 16.54; H136 -1.20 11.67 14.76; H137 -3.23 10.42 15.92; H138 -3.32 11.18 18.51; H139 -1.32 12.88 18.95; C140 -0.55 10.17 20.47; C141 -0.55 8.76 20.32; C142 0.75 8.37 19.94; C143 1.55 9.53 19.84; C144 0.74 10.64 20.16; H145 -1.39 10.77 20.77; H146 -1.39 8.10 20.50; H147 1.08 7.35 19.76; H148 2.59 9.56 19.57; H149 1.06 11.67 20.18", "the path's end": "Hf110 2.69 11.33 15.35; O117 1.61 10.91 16.83; H118 -0.08 12.87 17.29; La119 -0.16 9.87 17.71; C120 0.47 7.19 17.05; C121 0.64 7.88 15.83; C122 -0.63 8.29 15.37; C123 -1.60 7.84 16.31; C124 -0.92 7.15 17.34; H125 1.25 6.73 17.64; H126 1.58 8.05 15.32; H127 -0.84 8.83 14.46; H128 -2.67 7.96 16.21; H129 -1.38 6.68 18.19; C130 -1.12 12.85 16.95; C131 -1.34 12.00 15.74; C132 -2.37 11.14 15.98; C133 -2.84 11.34 17.35; C134 -2.11 12.32 17.94; H135 -1.36 13.90 16.71; H136 -0.78 12.10 14.82; H137 -2.78 10.43 15.28; H138 -3.66 10.79 17.80; H139 -2.23 12.70 18.94; C140 -0.81 10.29 20.45; C141 -0.40 8.95 20.38; C142 0.99 8.93 20.11; C143 1.43 10.27 20.02; C144 0.32 11.11 20.22; H145 -1.81 10.64 20.66; H146 -1.03 8.08 20.53; H147 1.60 8.05 20.02; H148 2.44 10.59 19.81; H149 0.34 12.19 20.22"}, "notes_on_the_results": {"doubts": ["This path's product lies 1.5 eV above the lowest that was found in r²SCAN+rVV10, so the rise to it is this path's alone, and the step's may be far lower."]}, "run_times": ["search for the lowest product with the learned potential PET-MAD and D3(BJ), 5 runs (117 to 149 atoms): 284 to 1,367 s each on 16 vCPUs (AMD EPYC, Intel Xeon).", "first guesses at the step's saddles with the learned potential PET-MAD and D3(BJ), 5 runs (117 to 149 atoms): 249 to 677 s each on 16 vCPUs (AMD EPYC, Intel Xeon).", "relaxations with a learned potential, and not DFT, 6 runs (115 to 149 atoms): 28 to 78 s each on one shared H100.", "checks of the proposed structures with the learned potential PET-MAD and D3(BJ), 6 runs (117 to 149 atoms): 30 to 522 s each on 8 vCPUs (AMD EPYC, Intel Xeon).", "r²SCAN+rVV10 relaxation in our DFT code, with the learned potential PET-MAD choosing the steps, 31 runs (112 to 149 atoms): 25 to 294 s each on 16 vCPUs (AMD EPYC, Intel Xeon).", "r²SCAN+rVV10 single point in our DFT code, with a search for lower electronic states, 34 runs (112 to 149 atoms): 40 to 207 s each on 16 vCPUs (AMD EPYC, Intel Xeon).", "r²SCAN+rVV10 relaxation of a molecule in our DFT code, with the learned potential PET-MAD choosing the steps, 4 runs (3 to 11 atoms): 12 to 42 s each on 8 vCPUs (AMD EPYC).", "r²SCAN+rVV10 single point of a molecule in our DFT code, with a search for lower electronic states, 4 runs (3 to 11 atoms): 15 to 53 s each on 8 vCPUs (AMD EPYC).", "search for the step's paths with the learned potential PET-MAD and D3(BJ) (149 atoms): 4,471 s on 16 vCPUs (Intel Xeon).", "searches for saddles and their ends with a learned potential, and not DFT, 3 runs (149 atoms): 38 to 235 s each on one shared H100.", "turning groups about their bonds, with no energies: 3 s on 4 vCPUs (AMD EPYC).", "r²SCAN+rVV10 relaxation of a molecule in our DFT code, with the learned potential PET-MAD choosing the steps (31 atoms): 44 s on 16 vCPUs (AMD EPYC).", "r²SCAN+rVV10 single point of a molecule in our DFT code, with a search for lower electronic states (31 atoms): 30 s on 16 vCPUs (AMD EPYC).", "r²SCAN+rVV10 search for saddles and their ends in our DFT code, with the learned potential PET-MAD choosing the steps (149 atoms): 2,288 s on 16 vCPUs (AMD EPYC).", "relaxations with the learned potential PET-MAD and D3(BJ), 2 runs (138 atoms): 82 to 245 s each on 16 vCPUs (AMD EPYC, Intel Xeon).", "rev-vdW-DF2 single point in our DFT code, with a search for lower electronic states, 2 runs (118 to 138 atoms): 55 to 116 s each on 16 vCPUs (AMD EPYC, Intel Xeon).", "RPBE single point in our DFT code, with a search for lower electronic states, 2 runs (118 to 138 atoms): 33 to 49 s each on 16 vCPUs (AMD EPYC).", "HSE06-D3(BJ) single point in our DFT code, with a search for lower electronic states (138 atoms): 24 s on one H100.", "ωB97M-V single point in our DFT code, with a search for lower electronic states (138 atoms): 30 s on one H100.", "rev-vdW-DF2 single point of a molecule in our DFT code, with a search for lower electronic states (31 atoms): 38 s on 16 vCPUs (AMD EPYC).", "RPBE single point of a molecule in our DFT code, with a search for lower electronic states (31 atoms): 26 s on 16 vCPUs (AMD EPYC).", "HSE06-D3(BJ) single point of a molecule in our DFT code, with a search for lower electronic states (31 atoms): 10 s on one H200.", "ωB97M-V single point of a molecule in our DFT code, with a search for lower electronic states (31 atoms): 25 s on one H200.", "rev-vdW-DF2 single point of a molecule in our DFT code, with a search for lower electronic states (11 atoms): 25 s on 8 vCPUs (Intel Xeon).", "RPBE single point of a molecule in our DFT code, with a search for lower electronic states (11 atoms): 17 s on 8 vCPUs (Intel Xeon).", "HSE06-D3(BJ) single point of a molecule in our DFT code, with a search for lower electronic states (11 atoms): 39 s on 8 vCPUs (Intel Xeon).", "ωB97M-V single point of a molecule in our DFT code, with a search for lower electronic states (11 atoms): 104 s on 8 vCPUs (Intel Xeon).", "HSE06-D3(BJ) single point in our DFT code, with a search for lower electronic states (118 atoms): 17 s on one H200.", "ωB97M-V single point in our DFT code, with a search for lower electronic states (118 atoms): 29 s on one H200.", "rev-vdW-DF2 single points on 4 structures in our DFT code, with a search for lower electronic states (149 atoms): 362 s on 16 vCPUs (AMD EPYC).", "RPBE single points on 4 structures in our DFT code, with a search for lower electronic states (149 atoms): 194 s on 16 vCPUs (AMD EPYC).", "HSE06-D3(BJ) single points on 4 structures in our DFT code, with a search for lower electronic states (149 atoms): 75 s on one H200.", "ωB97M-V single points on 4 structures in our DFT code, with a search for lower electronic states (149 atoms): 116 s on one H200.", "r²SCAN+rVV10 force constants by finite differences in our DFT code, 6 runs (31 to 149 atoms): 214 to 1,278 s each on 16 vCPUs (AMD EPYC).", "r²SCAN+rVV10 force constants by finite differences in our DFT code (11 atoms): 392 s on 8 vCPUs (Intel Xeon)."]}